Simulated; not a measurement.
{"material": "AlN with Hf on 6.25% of the cation sites and compensating vacancies on 2.08% of the cation sites, as a (0001) film at +1% biaxial strain", "series": ["AlN with 3 Hf on cation sites and 1 cation vacancy, in a cell of 48 formula units, as a film: the strain changes", "AlN with 3 X on cation sites and 1 cation vacancy, in a cell of 48 formula units, as a film at +1% strain: the element X changes"], "method": "Plane-wave PAW DFT in our DFT code, with static nuclei, in a neutral periodic cell of 48 formula units, Al44Hf3N48. Structures were searched with the learned potential PET-MAD, which also proposed the steps, and relaxed on r²SCAN+rVV10's forces at the k-point (¼, ¼, ¼). Values in r²SCAN, PBEsol and LDA are each relaxed again in that functional, on its own lattice, and HSE06's are single points on the r²SCAN+rVV10 structures. Energies, gaps and charges are taken on four k-points that include Γ, after a search for lower electronic states, which also tries spin in the main method, and in the others if the gap is narrow. A gap is between the last filled and the first empty level there, a defect's included. The smooth cutoff is centred at 570 eV, or 510 eV in HSE06. The film is a bulk cell with no surfaces, whose plane is held at this strain from the same composition's stress-free wurtzite phase (positive is tensile). Its height is free. The cations are in one fixed quasi-random arrangement. Coordinations are Hoppe's effective ones, with their weighted bond lengths. PET-MAD tried each compensating vacancy or guest anion on each site in turn, separately in each stress-free phase. The layered structure is the wurtzite's own cell, relaxed with each column's mean buckling held at zero, so it needn't be a minimum. Two cells' levels are lined up by the mean electrostatic potential at their N atoms. There is no vibrational, surface or interface energy.", "known_errors": ["The checks against measurements give mean differences, for r²SCAN+rVV10 unless another method is named. Our marks were set beforehand. A value's is in brackets, and changes between compositions or stresses have to be within 50% of their size, with 80% going the right way.", "The lattice constant a, against AlScN and GaScN films: 0.8% off on 13 values (mark 1%); the changes are 31% off; 9 of 9 go the right way. This met our marks.", "The ratio c/a, against AlScN, AlBN, GaScN and ZnMgO films: 0.9% off on 20 values (mark 1.5%); the changes are 33% off; 12 of 12 go the right way. This met our marks.", "The HSE06 gap, against AlScN, AlBN, AlYN and ZnMgO films: 12% off on 13 values (mark 10%); the changes are 39% off; 7 of 8 go the right way. This missed our marks.", "The dopant's share past which rock salt is lower than wurtzite, against where it first appears in films: 33% off on 4 values (mark 25%). This missed our marks. It's 49% against 35 to 40% in AlScN, 37% against 58% in ZnMgO, and 19% against 30% in AlCrN.", "Other dopants weren't checked, nor the effects of vacancies or strain.", "VASP's r²SCAN+rVV10 differs by 1% on 7 energies (of 339 meV per formula unit on average).", "In undoped crystals, on 33 energies (of 350 meV per formula unit on average), the differences from the RPA are 3% for r²SCAN+rVV10, 5% for r²SCAN, 9% for PBEsol, 6% for LDA and 4% for HSE06.", "A doped cell's stress-free phases are searched twice, the second time harder. So a lower form may remain.", "Another quasi-random arrangement of the dopants changed 36 energies between phases by 5% on average, and 27 meV per formula unit at most."], "energy_over_the_wurtzite_phase_meV_per_formula_unit": {"layered hexagonal (held flat)": {"r²SCAN+rVV10": 286.0, "r²SCAN": 292.8, "PBEsol": 251.8, "LDA": 255.2, "HSE06": 285.3, "methods_agree_on_the_sign": "yes"}}, "lowest_of_these": {"r²SCAN+rVV10": "wurtzite", "r²SCAN": "wurtzite", "PBEsol": "wurtzite", "LDA": "wurtzite", "HSE06": "wurtzite"}, "changes": {"from": "AlN with Hf on 6.25% of the cation sites and compensating vacancies on 2.08% of the cation sites, as a (0001) film at 0% biaxial strain", "the layered hexagonal (held flat) phase's energy over the wurtzite phase's, in meV per formula unit": {"r²SCAN+rVV10": -66.9, "r²SCAN": -65.5, "PBEsol": -65.0, "LDA": -68.0, "HSE06": -65.8, "methods_agree_on_the_sign": "yes"}, "the wurtzite phase's gap, in eV": {"r²SCAN+rVV10": -0.05, "r²SCAN": -0.05, "PBEsol": -0.04, "LDA": 0.04, "HSE06": -0.05, "methods_agree_on_the_sign": "no"}, "the wurtzite phase's last filled and first empty levels, in eV": {"HSE06": [-0.03, -0.08]}}, "phases": {"wurtzite": {"search": "PET-MAD relaxed 17 starts, of which 17 kept this phase, and r²SCAN+rVV10 refined 1.", "r²SCAN+rVV10": {"a_A": 3.17, "c_A": 4.96, "c_over_a": 1.565, "mean_u": 0.3886, "least_and_most_buckling_of_a_column_A": [0.09, 0.61], "volume_per_cation_site_A3": 21.58, "by_element": {"Al": {"coordination": 4.0, "bond_A": 1.901, "bader_charge_e": 2.5}, "Hf": {"coordination": 4.2, "bond_A": 2.055, "bader_charge_e": 2.35}, "N": {"coordination": 3.9, "bond_A": 1.907, "bader_charge_e": -2.44}}, "mean_stress_in_the_plane_GPa": 4.2}, "r²SCAN": {"a_A": 3.174, "c_A": 4.969}, "PBEsol": {"a_A": 3.179, "c_A": 4.963}, "LDA": {"a_A": 3.154, "c_A": 4.923}, "gap_eV": {"r²SCAN+rVV10": 3.13, "r²SCAN": 3.13, "PBEsol": 2.5, "LDA": 2.72, "HSE06": 3.86}, "lowest_sites_found": [{"what": "cation vacancy", "bonded_sites": ["N", "N", "N", "N"], "nearest_dopant_A": 3.2}]}, "layered hexagonal (held flat)": {"r²SCAN+rVV10": {"a_A": 3.17, "c_A": 4.427, "c_over_a": 1.396, "mean_u": 0.5, "least_and_most_buckling_of_a_column_A": [0.0, 0.0], "volume_per_cation_site_A3": 19.26, "by_element": {"Al": {"coordination": 3.7, "bond_A": 1.851, "bader_charge_e": 2.52}, "Hf": {"coordination": 4.5, "bond_A": 2.023, "bader_charge_e": 2.34}, "N": {"coordination": 3.6, "bond_A": 1.859, "bader_charge_e": -2.46}}, "mean_stress_in_the_plane_GPa": -22.6}, "r²SCAN": {"a_A": 3.174, "c_A": 4.442}, "PBEsol": {"a_A": 3.179, "c_A": 4.423}, "LDA": {"a_A": 3.154, "c_A": 4.376}, "gap_eV": {"r²SCAN+rVV10": 3.18, "r²SCAN": 3.21, "PBEsol": 2.67, "LDA": 2.63, "HSE06": 3.93}, "last_filled_and_first_empty_levels'_shifts_from_the_wurtzite_phase_eV": {"HSE06": [0.13, 0.2]}}}, "r²SCAN+rVV10_structure_of_the_wurtzite_phase": {"cell_A": [[9.509, 0.0, 0.0], [0.0, 10.981, 0.0], [0.0, 0.0, 9.92]], "fractional_positions": {"Al": "0.9995 0.0012 0.9999; 0.1658 0.2518 0.0009; 0.0021 0.1668 0.2512; 0.1650 0.4182 0.2501; 0.9953 0.9996 0.5035; 0.1640 0.2552 0.5019; 0.0022 0.1671 0.7512; 0.1624 0.4202 0.7511; 0.9996 0.5009 0.9996; 0.1651 0.7482 0.9992; 0.0036 0.6668 0.2515; 0.1619 0.9141 0.2453; 0.9982 0.5000 0.5012; 0.1612 0.7450 0.5041; 0.9943 0.6681 0.7490; 0.1612 0.9142 0.7545; 0.3327 0.9996 0.0019; 0.5015 0.2477 0.0043; 0.3307 0.1703 0.2468; 0.4979 0.4121 0.2544; 0.5036 0.2503 0.4981; 0.3302 0.1668 0.7560; 0.3317 0.5021 0.0040; 0.4976 0.7499 0.9929; 0.3281 0.6692 0.2513; 0.5010 0.9200 0.2457; 0.3279 0.5043 0.4953; 0.5034 0.7453 0.5089; 0.3287 0.6742 0.7486; 0.5031 0.9135 0.7534; 0.6685 0.9999 0.9993; 0.8352 0.2489 0.0002; 0.6690 0.1655 0.2505; 0.8379 0.4099 0.2514; 0.6726 0.9990 0.5017; 0.8350 0.2496 0.5023; 0.6708 0.1628 0.7505; 0.8380 0.4150 0.7503; 0.6709 0.4968 0.0003; 0.8356 0.7514 0.9920; 0.8379 0.9215 0.2510; 0.6733 0.5012 0.5007; 0.8331 0.7500 0.5089; 0.8347 0.9144 0.7493", "Hf": "0.3336 0.9971 0.4970; 0.5004 0.4200 0.7423; 0.6674 0.6676 0.2265", "N": "0.0020 0.0035 0.1917; 0.1658 0.2526 0.1926; 0.0022 0.1663 0.4438; 0.1642 0.4182 0.4411; 0.0025 0.0039 0.6943; 0.1685 0.2531 0.6944; 0.0020 0.1674 0.9431; 0.1677 0.4176 0.9438; 0.9990 0.5002 0.1918; 0.1656 0.7492 0.1908; 0.9982 0.6636 0.4418; 0.1544 0.9098 0.4387; 0.9998 0.4995 0.6928; 0.1618 0.7513 0.6944; 0.0005 0.6652 0.9422; 0.1663 0.9163 0.9466; 0.3305 0.0023 0.1993; 0.4999 0.2472 0.1957; 0.3322 0.1770 0.4395; 0.4985 0.4180 0.4490; 0.3292 0.0025 0.7023; 0.4992 0.2368 0.6900; 0.3333 0.1675 0.9475; 0.4998 0.4157 0.9508; 0.3343 0.5005 0.1961; 0.4825 0.7591 0.1889; 0.3312 0.6689 0.4409; 0.5133 0.9122 0.4369; 0.3186 0.5092 0.6861; 0.4771 0.7619 0.6888; 0.3313 0.6654 0.9421; 0.5001 0.9189 0.9455; 0.6684 0.0003 0.1913; 0.8359 0.2459 0.1925; 0.6682 0.1662 0.4428; 0.8366 0.4135 0.4410; 0.6674 0.9994 0.6930; 0.8366 0.2467 0.6940; 0.6671 0.1672 0.9434; 0.8358 0.4144 0.9432; 0.6678 0.4809 0.1949; 0.8509 0.7602 0.1899; 0.6681 0.6656 0.4419; 0.8341 0.9181 0.4413; 0.6791 0.4846 0.6845; 0.8500 0.7603 0.6903; 0.6669 0.6650 0.9937; 0.8341 0.9193 0.9423"}}, "run_times": ["one phase's search with PET-MAD, and its r²SCAN+rVV10 relaxations in our DFT code (95 atoms): 683 s on 4 vCPUs (AMD EPYC).", "one phase's search with PET-MAD, and its r²SCAN+rVV10 relaxations in our DFT code (95 atoms): 652 s on 8 vCPUs (AMD EPYC).", "one phase's r²SCAN+rVV10 relaxations in our DFT code as a clamped film, with starts and steps from PET-MAD (95 atoms): 135 s on 8 vCPUs (Intel Xeon).", "one route's r²SCAN+rVV10 relaxations and elastic bands in our DFT code, with starts and steps from PET-MAD (95 atoms): 563 s on 8 vCPUs (AMD EPYC 9755).", "r²SCAN+rVV10 single points in our DFT code, with a search for lower electronic states and Bader charges (95 atoms): 391 s on 8 vCPUs (AMD EPYC 9755).", "the phases, bands and saddle relaxed again in r²SCAN, in our DFT code, with steps from PET-MAD (95 atoms): 416 s on 8 vCPUs (AMD EPYC 9755).", "r²SCAN single points in our DFT code, with a search for lower electronic states (95 atoms): 159 s on 8 vCPUs (AMD EPYC 9755).", "the phases, bands and saddle relaxed again in PBEsol, in our DFT code, with steps from PET-MAD (95 atoms): 298 s on 8 vCPUs (AMD EPYC 9755).", "PBEsol single points in our DFT code, with a search for lower electronic states (95 atoms): 43 s on 8 vCPUs (AMD EPYC 9755).", "the phases, bands and saddle relaxed again in LDA, in our DFT code, with steps from PET-MAD (95 atoms): 385 s on 8 vCPUs (AMD EPYC 9755).", "LDA single points in our DFT code, with a search for lower electronic states (95 atoms): 51 s on 8 vCPUs (AMD EPYC 9755).", "HSE06 single points in our DFT code, with a search for lower electronic states (95 atoms): 24 s on one H100."]}